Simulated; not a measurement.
{"formula": "MnRh4Ga3", "space_group": "Pmmm", "property": "orbital make-up of the electronic states", "method": {"name": "r²SCAN, with Löwdin's projections of the states", "program": "our DFT code", "known_error": "In our tests on 61 crystals, our DFT code and VASP agreed within 0.05 eV on a centre and 1 point on a share nine times in ten, but another choice of orbitals often changes a share by 10 to 60% of itself, and typically moves a centre by 0.1 eV, or by 0.3 for an early metal's d and 0.7 for a metal's p."}, "notes": ["Our DFT code projects the states on free atoms' orbitals, made orthogonal by Löwdin's method, and our own script averages over energy, so counts and shares are approximate.", "A shell's centre is the mean energy of the middle 80% of its filled states, over all its element's atoms, and its marks are the means around their 10% and 90% points. Its count includes its share of the bonds, so a formally empty shell has one too.", "Energies are from the Fermi level, and states are counted down to −12 eV, or −17 for Ga 4s and Ga 4p. A shell may have gaps between its marks, so its centre is a mean and needn't be a level. Weight in a distant band can pull a mark far out, and the centre too.", "Densities of states are of both spins, and are converged to about 5%, except beside narrow peaks and in dips. Those at the Fermi level are averaged over about 0.1 eV, so beside a steep edge they take in its tail.", "The rest of the states lies in shells that aren't named, such as most elements' outer s, or in no orbital, as between the atoms. Most metals' empty p shells aren't projected on, so their neighbours' counts and shares take in part of that weight.", "The remaining notes are on the crystal's structure and ground state.", "r²SCAN can give a metal moments that are too large, or that the real one lacks, and can choose the wrong order."], "values": {"filled_shells": {"Mn 3d": {"electrons_per_atom": 5.5, "centre_eV": -3.02, "lower_mark_eV": -4.9, "upper_mark_eV": -1.2}, "Rh 4d": {"electrons_per_atom": 8.4, "centre_eV": -2.92, "lower_mark_eV": -5.2, "upper_mark_eV": -1.2}, "Ga 4s": {"electrons_per_atom": 1.0, "centre_eV": -7.89, "lower_mark_eV": -9.9, "upper_mark_eV": -4.2}, "Ga 4p": {"electrons_per_atom": 2.1, "centre_eV": -4.45, "lower_mark_eV": -8.1, "upper_mark_eV": -1.6}}, "states_at_the_fermi_level_per_eV_per_atom": 0.19, "mean_states_per_eV_per_atom_in_ranges_from_the_fermi_level": {"−1.5 to 0 eV": 0.54, "−0.3 to 0 eV": 0.22, "0 to 0.3 eV": 0.18, "0 to 1.5 eV": 0.41}, "shares_at_the_fermi_level_percent": {"Rh 4d": 60, "Ga 4p": 17, "Mn 3d": 13, "Ga 4s": 2, "the rest": 8}, "states_at_the_fermi_level_per_eV_per_atom_of_its_element": {"Mn 3d": 0.2, "Rh 4d": 0.23, "Ga 4s": 0.011, "Ga 4p": 0.089}}, "structure": {"cell": {"a": 3.019, "b": 4.255, "c": 8.489}, "sites": [["Mn", "1a", 0, 0, 0], ["Rh", "1f", 0.5, 0.5, 0], ["Rh", "1h", 0.5, 0.5, 0.5], ["Rh", "2s", 0.5, 0, 0.2579], ["Ga", "1c", 0, 0, 0.5], ["Ga", "2r", 0, 0.5, 0.2442]], "relaxed_in": "r²SCAN", "starting_structure": "a calculated one from the Alexandria database"}, "ground_state": {"method": "r²SCAN", "program": "our DFT code", "energy_above_hull_meV_per_atom": 21, "magnetic_order": "ferromagnetic"}, "notes_on_the_results": {"notes": ["Within 1.5 eV of the Fermi level the density of states, per eV and atom and averaged over about 0.1 eV, is highest (1.22) at the lower end of that range. Within 1.5 eV of the Fermi level it is lowest (0.18) at +0.15 eV.", "The remaining notes are on the crystal's structure and ground state.", "The crystal lies 21 meV per atom above another structure of this formula, one built by analogy with a form of DyRh₄Ga₃, in space group R-3m."]}, "run_times": {"this_property": ["Our DFT code, r²SCAN single point with density of states (8 atoms, 480 k-points, 2,816-point k-mesh for the density of states, spin-polarised): 60 s on 16 vCPUs (AMD EPYC)."]}}